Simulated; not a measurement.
{"formula": "Sr", "space_group": "Fm-3m", "property": "sound speeds, the Debye temperature, and rough estimates of the thermal conductivity", "method": {"name": "Christoffel's equation for sound, starting from the crystal as relaxed in LDA", "program": "dft", "run_in": "LDA", "by_quantity": ["Debye temperature, longitudinal speed of sound, transverse speed of sound: LDA, from the elastic constants"], "in_general": "The elastic constants, from strained cells in the ground state's own method, give the speeds and the Debye temperature. Cahill's model gives the conductivity of a glass, and Slack's formula a rough one for the crystal, with no scattering calculated and the anharmonicity guessed from Poisson's ratio. In our test on 51 measured crystals, with r²SCAN's elastic constants, Slack's was typically off by a factor of 2.6, either way. The ground state's own program gives the stresses. Our own scripts fit the elastic constants to them, and apply the published formulas."}, "structure": {"cell": {"a": 5.791}, "sites": [["Sr", "4a", 0, 0, 0]], "relaxed_in": "LDA", "starting_structure": "a measured one from the Crystallography Open Database"}, "values": {"longitudinal_sound_speed_of_a_polycrystal_in_km/s": 2.89, "shear_sound_speed_of_a_polycrystal_in_km/s": 1.65, "Debye_mean_of_the_sound_speeds_in_km/s": 1.7, "highest_sound_speed_in_any_direction_in_km/s": 3.51, "lowest_sound_speed_in_any_direction_in_km/s": 0.91, "acoustic_impedance_of_a_polycrystal_in_MRayl": 8.7, "Debye_temperature_from_the_elastic_constants_in_K": 138, "least_lattice_thermal_conductivity_at_300_K_by_Cahill's_model_in_W/(m_K)": 0.25, "lattice_thermal_conductivity_at_300_K_by_Slack's_formula_in_W/(m_K)": null}, "notes_on_the_results": {"notes": ["Sound, from the elastic constants by the DFT code's LDA: in a polycrystal 2.89 km/s lengthwise and 1.65 in shear, from a bulk modulus of 14.2 GPa, a shear modulus of 8.1 GPa and a density of 3.00 g/cm³. Its acoustic impedance is 8.7 MRayl.", "The three waves' speeds in km/s are 2.42, 2.38 and 2.38 along a. Over all directions they range from 0.91 to 3.51.", "Debye temperature: 138 K, from a mean speed of 1.70 km/s, which is over the single crystal's directions and weights the slowest waves most.", "Cahill's model gives 0.25 W/(m K) at 300 K for the conductivity that its lattice would have as a glass, which is roughly the least that it could have.", "In LDA it is a metal, whose electrons carry and scatter heat, so Slack's estimate is left out."]}, "run_times": {"this_calculation": ["LDA relaxation in a fixed cell for the elastic constants, 2 runs (1 atom, 20×20×20 k-mesh, 1 step): 5 to 13 s each on 4 vCPUs."]}}